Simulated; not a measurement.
{"formula": "CeCuSi2", "space_group": "Cmcm", "property": "a calculation that gave no result", "of": {"calculation": "relaxation and ground state"}, "method": {"name": "r²SCAN", "program": "dft"}, "structure": {"cell": {"a": 4.205, "b": 16.424, "c": 4.115}, "sites": [["Ce", "4c", 0, 0.1043, 0.25], ["Cu", "4c", 0, 0.3214, 0.25], ["Si", "4c", 0, 0.4636, 0.25], ["Si", "4c", 0, 0.7512, 0.25]], "relaxed_in": null, "starting_structure": "a calculated one from the Materials Project"}, "notes_on_the_results": {"notes": ["The electrons settled in another state when the bands were calculated."]}, "run_times": {"relaxation_and_ground_state": ["r²SCAN single point, 6 runs (8 atoms): from 33 s (320 k-points, light settings) to 4.8 min (320 k-points, spin-polarised, light settings) on 4 vCPUs (AMD EPYC), summing to 14 min.", "r²SCAN single point, 8 runs (spin-polarised): from 41 s (16 atoms, 168 k-points, light settings) to 1.7 min (16 atoms, 288 k-points) on 16 vCPUs (AMD EPYC), summing to 8.5 min.", "r²SCAN relaxation, 3 runs (spin-polarised): from 84 s (8 atoms, 270 k-points, 6 steps) to 4.4 min (16 atoms, 288 k-points, 6 steps) on 16 vCPUs (AMD EPYC), summing to 8.6 min.", "r²SCAN single point with band energies, 3 runs (16 atoms, 288 k-points, bands at 234 k-points, spin-polarised): 5.2 to 9.6 min each on 16 vCPUs, summing to 20 min.", "r²SCAN single point with band energies (16 atoms, 288 k-points, bands at 234 k-points, spin-polarised): 7.6 min on 32 vCPUs (AMD EPYC).", "Together these used 15 vCPU-hours."]}}